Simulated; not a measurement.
{"material": "amorphous SiO₂/largely crystalline HfO₂ with an oxide layer of 75% Mo and 25% Ge", "family": "dipole layers between amorphous silica and largely crystalline hafnia", "design": {"dopant": "Ge", "codopant": "Mo", "share": 75}, "added_cations_1e14_per_cm2": {"Ge": 1.81, "Mo": 5.44}, "method": "Learned potentials made this structure. NEP89 quenched the two films, and PET-MAD relaxed them, and then, with every mass set to 25 u, melted the middle of the stack at 5000 K, held it at 3200 K for 4.5 ps, cooled it to 1400 K in 9 ps and then to 100 K, and relaxed it. r²SCAN at 500 eV (PAW, Γ point, dipole correction) then relaxed it for up to 12 steps, towards 0.12 eV/Å. Atoms tagged 0 stayed where the potentials put them, and those tagged 2 moved as one body. The undoped stacks' and crystalline oxides' values were calculated beforehand in the DFT code, with the same PAW files. A threshold shift is the vacuum step of a blank, which is the same stack with a layer of HfO₂, less this stack's.", "check_against_measurements": "This method missed its check: for six elements, differences between mean shifts were 0.32 V off, where 0.25 was allowed and predicting no change gives 0.44. That supports a large change's direction, and not its size. The other quantities are unchecked. No measured shift was compared for Ge. No measured shift was compared for Mo.", "limits": "There is no silicon channel, gate metal or fixed charge, and the layer was put at the interface by hand. The potentials have no explicit long-range electrostatics. PET-MAD's energies favour large dipoles more than r²SCAN's do, so it probably exaggerates differences between layers. The slab's free faces can set its gap. The melt's height is fixed by an assumed volume for each oxide, which the added thickness mostly repeats.", "note": "This is one small glass. Its step scatters from glass to glass by 0.6 to 1.2 V, depending on the layer, so only the mean of many is a prediction. A state's shares are as the DFT code divides it among the atoms, and another division would give other shares.", "zero_of_the_shifts": "The blank only adds HfO₂ to HfO₂, which should shift nothing, yet its vacuum step lies 0.26 ± 0.05 V from that of the stack with no layer, for an unknown cause. So the zero of these shifts is unsure by about that much, and those from the blank were mostly more negative than the measured ones. This layer's mean shift is negative from the blank and positive from the stack with no layer, so the calculation doesn't show which way it moves a threshold.", "threshold_shift_of_all_cells_V": {"mean": -0.179, "standard_error": 0.084, "cells": 123, "mean_from_the_stack_with_no_layer": 0.086}, "r2SCAN": {"vacuum_step_hafnia_less_silica_eV": -0.987, "slab_gap_eV": 2.187, "highest_filled_state_shares": {"O": 0.93, "Si": 0.07, "Hf": 0.0, "Mo": 0.0, "Ge": 0.0}, "lowest_empty_state_shares": {"O": 0.39, "Si": 0.01, "Hf": 0.01, "Mo": 0.59, "Ge": 0.0}, "threshold_shift_V": -0.029, "largest_force_left_eV_per_angstrom": 0.104, "dopants": {"Ge": {"effective_coordination_number": 3.97, "oxygen_bond_angstrom": 1.766, "share_of_its_oxygens_on_Si": 0.0, "share_of_its_oxygens_on_Hf": 0.43}, "Mo": {"effective_coordination_number": 4.07, "oxygen_bond_angstrom": 1.792, "share_of_its_oxygens_on_Si": 0.24, "share_of_its_oxygens_on_Hf": 0.28}}, "Si_O_Si_bridges": 44, "oxygens_on_one_Si": 7, "O_O_bonds": 0}, "structure_from_the_learned_potentials": {"cell_angstrom": [10.5, 10.5, 31.0], "elements": "O Si O O O Si Si Si Si O O Si O O O O Si O O O O O O Si O Si O O O O O Si O O O O Si O O Si O O Si O Si Si O O O Si Si Si Si O Si Si O Si O O O Si Si O O O O O O O O O O Hf O O O Hf Hf Hf O O O Hf O O O O Hf Hf Hf Hf O Hf Hf O O O O O Hf Hf O O O Hf Hf Hf O O O O O O O Hf O O O O O O O Hf O O Hf Hf Hf O O Hf O O O O Hf O O O O O O Hf O O Mo O O O O Mo O O Mo O O O O Ge O O O O Ge O O O O O O Mo Mo Mo", "tags": "100111011111110000011000110101110111101010111000010100011101000001110001222211122121211111112122112221212221222211121112211212122111221122112212111111111111111111111111111111", "positions_angstrom": [[6.84, 0.003, 11.549], [4.524, 10.298, 6.102], [1.972, 4.996, 6.648], [3.2, 10.384, 10.115], [2.391, 4.039, 12.154], [3.583, 2.933, 12.09], [3.104, 3.962, 7.218], [9.452, 6.454, 12.143], [5.854, 9.212, 11.351], [0.917, 8.4, 10.479], [1.845, 3.702, 18.058], [1.254, 8.113, 12.035], [3.055, 1.417, 12.174], [7.404, 2.396, 10.177], [4.598, 0.019, 7.74], [3.506, 0.895, 5.438], [0.924, 6.164, 7.113], [7.426, 4.479, 6.495], [9.435, 8.549, 8.812], [2.117, 6.716, 12.136], [6.378, 7.751, 11.726], [1.912, 10.171, 7.043], [0.801, 6.593, 8.682], [9.848, 1.529, 6.446], [10.338, 7.719, 12.773], [6.509, 6.125, 11.963], [3.828, 8.836, 5.877], [8.718, 1.705, 12.31], [4.62, 3.964, 6.551], [9.46, 0.179, 14.688], [4.967, 5.852, 10.621], [10.376, 7.54, 9.61], [3.237, 8.404, 8.396], [4.641, 3.145, 13.284], [1.41, 5.369, 14.253], [7.156, 7.338, 15.671], [3.181, 10.366, 11.754], [7.57, 10.186, 7.695], [6.339, 3.861, 15.156], [2.565, 8.672, 6.922], [2.003, 9.483, 12.464], [9.697, 3.078, 6.852], [5.113, 4.404, 14.192], [3.134, 10.368, 16.478], [1.066, 6.482, 15.338], [2.15, 1.126, 6.321], [9.974, 0.565, 7.759], [9.91, 5.659, 6.729], [6.497, 2.114, 7.082], [4.493, 4.597, 9.821], [7.138, 0.727, 6.511], [7.931, 1.087, 11.052], [8.919, 4.444, 7.2], [8.658, 4.427, 8.819], [4.135, 9.626, 9.024], [7.449, 3.959, 9.792], [5.471, 9.143, 9.769], [1.497, 5.28, 12.641], [6.092, 4.233, 8.697], [4.55, 9.633, 12.226], [2.488, 2.455, 7.217], [8.942, 10.105, 8.577], [6.124, 3.7, 7.154], [1.508, 7.546, 6.439], [8.492, 1.073, 5.666], [7.189, 4.9, 11.018], [8.874, 0.264, 10.039], [9.346, 6.729, 10.539], [3.309, 4.565, 8.683], [6.03, 0.002, 5.566], [0.724, 1.404, 5.589], [4.339, 3.212, 10.65], [3.608, 2.706, 23.744], [5.359, 3.822, 24.025], [0.112, 5.232, 23.543], [5.352, 5.193, 25.494], [8.102, 5.054, 16.961], [7.12, 0.283, 21.442], [7.107, 5.566, 21.474], [7.111, 1.239, 25.134], [7.109, 10.482, 23.553], [6.816, 9.592, 19.762], [1.858, 10.443, 25.506], [5.563, 2.918, 19.941], [7.106, 7.956, 23.735], [5.397, 9.365, 21.923], [1.844, 9.334, 21.896], [5.594, 5.576, 13.201], [1.878, 8.036, 20.222], [3.547, 0.194, 21.431], [0.154, 5.506, 21.45], [1.787, 2.926, 20.025], [3.597, 5.233, 23.543], [8.852, 2.95, 20.272], [8.862, 3.821, 24.028], [8.855, 5.196, 25.495], [3.647, 6.809, 19.904], [5.432, 4.086, 21.831], [8.864, 10.443, 25.504], [5.359, 10.444, 25.508], [5.356, 9.074, 24.035], [3.63, 5.366, 21.419], [3.606, 10.482, 23.551], [0.122, 9.34, 19.985], [0.111, 2.706, 23.746], [3.602, 6.484, 25.128], [1.859, 3.823, 24.031], [0.096, 0.22, 21.405], [0.11, 10.484, 23.547], [0.105, 7.958, 23.738], [5.362, 2.386, 25.554], [1.851, 7.636, 25.558], [0.068, 4.082, 20.021], [9.976, 6.699, 15.491], [5.196, 1.374, 21.285], [3.61, 1.237, 25.134], [2.664, 1.33, 18.994], [0.733, 1.116, 16.898], [6.203, 3.414, 17.86], [1.862, 2.386, 25.562], [5.357, 7.634, 25.556], [4.214, 5.008, 17.842], [7.292, 1.638, 19.879], [7.104, 6.486, 25.124], [7.05, 1.418, 16.525], [7.102, 5.232, 23.539], [5.276, 8.016, 20.357], [8.857, 9.074, 24.031], [0.111, 1.235, 25.135], [8.849, 4.14, 21.939], [1.905, 6.598, 21.69], [8.972, 7.994, 20.092], [7.113, 2.707, 23.741], [8.852, 7.636, 25.555], [8.906, 6.639, 21.629], [1.87, 4.085, 21.85], [1.855, 9.074, 24.032], [3.604, 7.957, 23.744], [10.456, 1.561, 19.637], [3.674, 3.761, 20.052], [1.856, 5.194, 25.505], [8.86, 2.387, 25.561], [8.928, 1.419, 21.703], [0.105, 6.488, 25.128], [3.632, 9.329, 20.002], [6.099, 9.393, 17.187], [6.711, 0.159, 18.087], [8.727, 9.365, 21.754], [4.167, 7.736, 16.682], [1.857, 8.384, 18.079], [5.309, 6.617, 21.806], [9.564, 1.731, 14.019], [8.887, 2.777, 17.952], [8.015, 6.28, 12.793], [2.993, 4.46, 16.855], [3.29, 2.595, 16.34], [1.858, 1.37, 21.448], [5.294, 1.156, 18.497], [7.039, 7.05, 19.999], [2.474, 1.354, 17.271], [8.678, 0.013, 17.986], [3.911, 4.835, 15.177], [0.7, 2.118, 13.827], [8.838, 2.925, 15.214], [9.862, 1.29, 17.946], [1.806, 5.959, 16.679], [8.72, 7.706, 18.01], [1.737, 7.975, 15.126], [10.44, 5.137, 12.197], [7.198, 4.193, 19.992], [0.169, 6.856, 19.871], [8.448, 6.736, 16.549], [7.338, 3.181, 16.555], [2.735, 8.595, 16.592]]}, "structure_after_r2SCAN": {"cell_angstrom": [10.5, 10.5, 31.0], "elements": "O Si O O O Si Si Si Si O O Si O O O O Si O O O O O O Si O Si O O O O O Si O O O O Si O O Si O O Si O Si Si O O O Si Si Si Si O Si Si O Si O O O Si Si O O O O O O O O O O Hf O O O Hf Hf Hf O O O Hf O O O O Hf Hf Hf Hf O Hf Hf O O O O O Hf Hf O O O Hf Hf Hf O O O O O O O Hf O O O O O O O Hf O O Hf Hf Hf O O Hf O O O O Hf O O O O O O Hf O O Mo O O O O Mo O O Mo O O O O Ge O O O O Ge O O O O O O Mo Mo Mo", "tags": "100111011111110000011000110101110111101010111000010100011101000001110001222211122121211111112122112221212221222211121112211212122111221122112212111111111111111111111111111111", "positions_angstrom": [[6.831, 0.059, 11.493], [4.524, 10.298, 6.102], [1.972, 4.996, 6.648], [3.274, 10.455, 10.122], [2.646, 4.158, 12.265], [3.815, 3.031, 12.138], [3.104, 3.962, 7.218], [9.708, 6.52, 12.21], [5.915, 9.213, 11.324], [0.988, 8.477, 10.435], [2.232, 3.826, 18.169], [1.397, 8.239, 11.983], [3.316, 1.5, 12.216], [7.433, 2.494, 10.275], [4.598, 0.019, 7.74], [3.506, 0.895, 5.438], [0.924, 6.164, 7.113], [7.426, 4.479, 6.495], [9.435, 8.549, 8.812], [2.304, 6.875, 12.098], [6.58, 7.805, 11.747], [1.912, 10.171, 7.043], [0.801, 6.593, 8.682], [9.848, 1.529, 6.446], [10.522, 7.836, 12.785], [6.819, 6.232, 12.111], [3.828, 8.836, 5.877], [8.764, 1.66, 12.353], [4.62, 3.964, 6.551], [9.743, 0.291, 14.76], [4.837, 6.001, 10.501], [10.434, 7.584, 9.611], [3.237, 8.404, 8.396], [4.913, 3.234, 13.306], [1.802, 5.608, 14.308], [7.738, 7.714, 15.645], [3.312, 10.455, 11.76], [7.57, 10.186, 7.695], [6.686, 3.931, 15.15], [2.565, 8.672, 6.922], [2.072, 9.634, 12.426], [9.697, 3.078, 6.852], [5.419, 4.458, 14.246], [3.634, 10.486, 16.745], [1.592, 6.698, 15.442], [2.15, 1.126, 6.321], [9.974, 0.565, 7.759], [9.91, 5.659, 6.729], [6.497, 2.114, 7.082], [4.475, 4.685, 9.809], [7.138, 0.727, 6.511], [7.957, 1.135, 11.061], [8.919, 4.444, 7.2], [8.658, 4.427, 8.819], [4.135, 9.626, 9.024], [7.434, 4.039, 9.808], [5.47, 9.098, 9.763], [1.787, 5.439, 12.701], [6.092, 4.233, 8.697], [4.612, 9.591, 12.216], [2.488, 2.455, 7.217], [8.942, 10.105, 8.577], [6.124, 3.7, 7.154], [1.508, 7.546, 6.439], [8.492, 1.073, 5.666], [7.215, 5.063, 10.994], [8.872, 0.306, 10.023], [9.497, 6.747, 10.616], [3.309, 4.565, 8.683], [6.03, 0.002, 5.566], [0.724, 1.404, 5.589], [4.477, 3.297, 10.664], [3.986, 2.955, 23.844], [5.736, 4.072, 24.126], [0.489, 5.482, 23.644], [5.729, 5.443, 25.594], [8.524, 5.289, 16.804], [7.487, 0.524, 21.53], [7.482, 5.797, 21.574], [7.489, 1.489, 25.235], [7.487, 10.732, 23.653], [7.166, 9.838, 19.843], [2.235, 10.693, 25.607], [5.951, 3.152, 19.977], [7.483, 8.206, 23.836], [5.772, 9.612, 22.018], [2.228, 9.576, 21.996], [5.828, 5.675, 13.262], [2.256, 8.249, 20.35], [3.917, 0.435, 21.506], [0.528, 5.734, 21.555], [2.173, 3.148, 20.161], [3.974, 5.483, 23.644], [9.236, 3.185, 20.36], [9.24, 4.071, 24.128], [9.233, 5.445, 25.595], [4.023, 7.016, 20.021], [5.828, 4.326, 21.92], [9.241, 10.693, 25.605], [5.736, 10.694, 25.608], [5.734, 9.324, 24.135], [4.016, 5.593, 21.527], [3.983, 10.731, 23.651], [0.499, 9.56, 20.099], [0.488, 2.956, 23.846], [3.98, 6.734, 25.229], [2.237, 4.073, 24.132], [0.466, 0.45, 21.511], [0.488, 10.733, 23.647], [0.482, 8.207, 23.839], [5.74, 2.636, 25.655], [2.229, 7.886, 25.659], [0.456, 4.306, 20.122], [10.534, 7.056, 15.652], [5.575, 1.609, 21.328], [3.988, 1.486, 25.235], [3.096, 1.519, 19.192], [1.184, 1.22, 17.06], [6.685, 3.654, 17.895], [2.239, 2.635, 25.662], [5.734, 7.883, 25.657], [4.633, 5.079, 17.972], [7.683, 1.874, 19.953], [7.481, 6.736, 25.224], [7.483, 1.62, 16.594], [7.479, 5.482, 23.64], [5.649, 8.243, 20.466], [9.234, 9.324, 24.131], [0.488, 1.484, 25.235], [9.226, 4.377, 22.027], [2.28, 6.829, 21.813], [9.356, 8.213, 20.198], [7.49, 2.957, 23.841], [9.23, 7.886, 25.656], [9.285, 6.878, 21.737], [2.246, 4.324, 21.958], [2.232, 9.324, 24.132], [3.982, 8.206, 23.845], [10.84, 1.781, 19.737], [4.056, 3.971, 20.184], [2.233, 5.444, 25.606], [9.238, 2.636, 25.662], [9.302, 1.662, 21.798], [0.482, 6.738, 25.229], [4.003, 9.542, 20.1], [6.517, 9.661, 17.217], [7.113, 0.395, 18.164], [9.091, 9.606, 21.843], [4.657, 7.866, 17.144], [2.196, 8.526, 18.198], [5.685, 6.856, 21.918], [9.778, 1.786, 13.969], [9.331, 3.0, 17.973], [8.286, 6.297, 12.89], [3.402, 4.554, 16.976], [3.688, 2.689, 16.475], [2.218, 1.61, 21.586], [5.698, 1.42, 18.544], [7.415, 7.288, 20.117], [2.915, 1.471, 17.463], [9.076, 0.234, 18.098], [4.265, 4.904, 15.278], [0.894, 2.131, 13.606], [9.206, 3.052, 15.169], [10.278, 1.499, 18.042], [2.262, 6.077, 16.773], [9.08, 7.864, 18.118], [2.4, 8.118, 15.257], [10.714, 5.238, 12.331], [7.586, 4.428, 20.074], [0.549, 7.074, 19.981], [8.927, 7.001, 16.577], [7.773, 3.381, 16.565], [3.246, 8.712, 16.829]]}, "run_times": ["melt and quench of 2 cells with the learned potential PET-MAD, 64 runs (174 atoms): 3,781 to 7,024 s each on 4 vCPUs (AMD EPYC, Intel Xeon).", "r²SCAN relaxation, 128 runs (174 atoms): 132 to 1,080 s each on 16 vCPUs (AMD EPYC, Intel Xeon).", "HSE06 single point, 3 runs (174 atoms): 662 to 1,084 s each on 16 vCPUs (AMD EPYC, Intel Xeon)."]}